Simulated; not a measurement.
{"formula": "LiTi2(PO4)3", "space_group": "R-3c", "property": "infrared spectrum", "method": {"name": "r²SCAN, from the harmonic vibrations at Γ and the Born charges", "program": "dft", "known_error": "In our tests of r²SCAN on 200 measured infrared and Raman lines of 41 crystals, half of the frequencies were within 1.6% and nine in ten within 7%, soft ones worst, but no intensity was compared with a measurement."}, "notes": ["By symmetry, the optical modes are 8A1g + 17Eg, seen in Raman spectra alone; 9A2u + 18Eu, seen in infrared spectra alone; and 9A1u + 9A2g, seen in neither.", "Only a few kinds of bond are examined in naming a mode's motion, so it may also stretch others.", "The lines are at their harmonic, transverse frequencies. Stability away from Γ wasn't calculated. Intensities are areas, averaged over directions and for a mole of the formula as it's written. A relative one has the largest as 100, and is null where symmetry forbids the line. Brackets give the direction of the field that is absorbed. Only the main shares of the kinetic energy are given.", "The remaining notes are on the crystal's structure and ground state.", "The gap in r²SCAN is typically 20 to 30% too narrow, by our tests."], "caution": "Some of these results are doubtful; see the notes after them.", "structure": {"cell": {"a": 8.546, "c": 20.785}, "sites": [["Li", "6b", 0, 0, 0], ["Ti", "12c", 0, 0, 0.1409], ["P", "18e", 0.2909, 0, 0.25], ["O", "36f", 0.0009, 0.1878, 0.1899], ["O", "36f", 0.0233, 0.1879, 0.9203]], "relaxed_in": "r²SCAN", "starting_structure": "a measured one from the Crystallography Open Database"}, "values": {"infrared_active_lines": 27, "strongest_line_cm-1": 993, "its_intensity_km_per_mol": 4746, "total_intensity_km_per_mol": 27646, "highest_polar_longitudinal_frequency_cm-1": 1254, "lines": [{"frequency_cm-1": 84, "symmetry": "Eu (⊥ c)", "relative_intensity": 0, "raman_active": false, "kinetic_energy": "Li 65%, O 26%"}, {"frequency_cm-1": 94, "symmetry": "Eg", "relative_intensity": null, "raman_active": true, "kinetic_energy": "O 88%", "motion": "turns PO₄ groups"}, {"frequency_cm-1": 96, "symmetry": "A2g", "relative_intensity": null, "raman_active": false, "kinetic_energy": "O 100%", "motion": "turns PO₄ groups"}, {"frequency_cm-1": 96, "symmetry": "Eu (⊥ c)", "relative_intensity": 0, "raman_active": false, "kinetic_energy": "Li 52%, O 36%"}, {"frequency_cm-1": 117, "symmetry": "Eu (⊥ c)", "relative_intensity": 0, "raman_active": false, "kinetic_energy": "Li 52%, O 38%"}, {"frequency_cm-1": 139, "symmetry": "Eg", "relative_intensity": null, "raman_active": true, "kinetic_energy": "O 63%, P 21%, Ti 16%", "motion": "shifts PO₄ groups"}, {"frequency_cm-1": 146, "symmetry": "A2u (∥ c)", "relative_intensity": 2, "raman_active": false, "kinetic_energy": "O 90%", "motion": "turns PO₄ groups"}, {"frequency_cm-1": 163, "symmetry": "A1u", "relative_intensity": null, "raman_active": false, "kinetic_energy": "O 85%", "motion": "turns PO₄ groups"}, {"frequency_cm-1": 173, "symmetry": "A2g", "relative_intensity": null, "raman_active": false, "kinetic_energy": "O 49%, P 28%, Ti 23%", "motion": "shifts PO₄ groups"}, {"frequency_cm-1": 174, "symmetry": "A2u (∥ c)", "relative_intensity": 6, "raman_active": false, "kinetic_energy": "O 72%, P 16%", "motion": "shifts PO₄ groups"}, {"frequency_cm-1": 182, "symmetry": "A1g", "relative_intensity": null, "raman_active": true, "kinetic_energy": "O 51%, Ti 35%"}, {"frequency_cm-1": 192, "symmetry": "Eg", "relative_intensity": null, "raman_active": true, "kinetic_energy": "O 80%", "motion": "turns PO₄ groups"}, {"frequency_cm-1": 193, "symmetry": "Eu (⊥ c)", "relative_intensity": 5, "raman_active": false, "kinetic_energy": "O 45%, Ti 32%"}, {"frequency_cm-1": 198, "symmetry": "Eg", "relative_intensity": null, "raman_active": true, "kinetic_energy": "Ti 40%, O 30%, P 30%"}, {"frequency_cm-1": 222, "symmetry": "Eu (⊥ c)", "relative_intensity": 0, "raman_active": false, "kinetic_energy": "O 84%", "motion": "turns PO₄ groups"}, {"frequency_cm-1": 225, "symmetry": "A1g", "relative_intensity": null, "raman_active": true, "kinetic_energy": "O 78%"}, {"frequency_cm-1": 235, "symmetry": "A2g", "relative_intensity": null, "raman_active": false, "kinetic_energy": "O 73%, P 17%", "motion": "shifts PO₄ groups"}, {"frequency_cm-1": 238, "symmetry": "A1u", "relative_intensity": null, "raman_active": false, "kinetic_energy": "Li 45%, O 29%, Ti 22%"}, {"frequency_cm-1": 244, "symmetry": "Eg", "relative_intensity": null, "raman_active": true, "kinetic_energy": "O 94%", "motion": "turns PO₄ groups"}, {"frequency_cm-1": 250, "symmetry": "A2u (∥ c)", "relative_intensity": 38, "raman_active": false, "kinetic_energy": "Li 39%, O 37%, Ti 21%"}, {"frequency_cm-1": 273, "symmetry": "A1u", "relative_intensity": null, "raman_active": false, "kinetic_energy": "O 60%, Li 28%"}, {"frequency_cm-1": 275, "symmetry": "Eg", "relative_intensity": null, "raman_active": true, "kinetic_energy": "O 85%"}, {"frequency_cm-1": 282, "symmetry": "Eu (⊥ c)", "relative_intensity": 8, "raman_active": false, "kinetic_energy": "O 74%", "motion": "shifts PO₄ groups"}, {"frequency_cm-1": 291, "symmetry": "A2g", "relative_intensity": null, "raman_active": false, "kinetic_energy": "Ti 53%, O 45%"}, {"frequency_cm-1": 293, "symmetry": "Eu (⊥ c)", "relative_intensity": 0, "raman_active": false, "kinetic_energy": "O 82%", "motion": "turns PO₄ groups"}, {"frequency_cm-1": 303, "symmetry": "A2u (∥ c)", "relative_intensity": 6, "raman_active": false, "kinetic_energy": "O 85%", "motion": "turns PO₄ groups"}, {"frequency_cm-1": 307, "symmetry": "A1g", "relative_intensity": null, "raman_active": true, "kinetic_energy": "O 64%, Ti 35%"}, {"frequency_cm-1": 312, "symmetry": "Eu (⊥ c)", "relative_intensity": 41, "raman_active": false, "kinetic_energy": "O 69%, Ti 25%"}, {"frequency_cm-1": 341, "symmetry": "Eu (⊥ c)", "relative_intensity": 99, "raman_active": false, "kinetic_energy": "O 54%, Ti 43%"}, {"frequency_cm-1": 349, "symmetry": "Eg", "relative_intensity": null, "raman_active": true, "kinetic_energy": "O 71%, Ti 22%"}, {"frequency_cm-1": 358, "symmetry": "A2u (∥ c)", "relative_intensity": 20, "raman_active": false, "kinetic_energy": "Li 35%, Ti 30%, O 28%"}, {"frequency_cm-1": 359, "symmetry": "Eg", "relative_intensity": null, "raman_active": true, "kinetic_energy": "O 58%, Ti 38%"}, {"frequency_cm-1": 368, "symmetry": "Eu (⊥ c)", "relative_intensity": 0, "raman_active": false, "kinetic_energy": "O 95%", "motion": "bends PO₄ groups"}, {"frequency_cm-1": 374, "symmetry": "A2g", "relative_intensity": null, "raman_active": false, "kinetic_energy": "O 80%, P 19%", "motion": "shifts PO₄ groups"}, {"frequency_cm-1": 390, "symmetry": "A1u", "relative_intensity": null, "raman_active": false, "kinetic_energy": "O 65%, Ti 19%"}, {"frequency_cm-1": 424, "symmetry": "A1g", "relative_intensity": null, "raman_active": true, "kinetic_energy": "O 92%", "motion": "bends PO₄ groups"}, {"frequency_cm-1": 429, "symmetry": "Eu (⊥ c)", "relative_intensity": 0, "raman_active": false, "kinetic_energy": "O 89%", "motion": "bends PO₄ groups"}, {"frequency_cm-1": 440, "symmetry": "A1u", "relative_intensity": null, "raman_active": false, "kinetic_energy": "O 93%", "motion": "bends PO₄ groups"}, {"frequency_cm-1": 440, "symmetry": "Eg", "relative_intensity": null, "raman_active": true, "kinetic_energy": "O 83%", "motion": "bends PO₄ groups"}, {"frequency_cm-1": 446, "symmetry": "A1g", "relative_intensity": null, "raman_active": true, "kinetic_energy": "O 98%", "motion": "bends PO₄ groups"}, {"frequency_cm-1": 450, "symmetry": "Eg", "relative_intensity": null, "raman_active": true, "kinetic_energy": "O 82%, Ti 17%", "motion": "bends PO₄ groups"}, {"frequency_cm-1": 502, "symmetry": "A1u", "relative_intensity": null, "raman_active": false, "kinetic_energy": "O 45%, Ti 45%"}, {"frequency_cm-1": 537, "symmetry": "Eu (⊥ c)", "relative_intensity": 0, "raman_active": false, "kinetic_energy": "O 60%, P 38%", "motion": "bends PO₄ groups"}, {"frequency_cm-1": 540, "symmetry": "Eg", "relative_intensity": null, "raman_active": true, "kinetic_energy": "O 60%, P 39%", "motion": "bends PO₄ groups"}, {"frequency_cm-1": 551, "symmetry": "A2g", "relative_intensity": null, "raman_active": false, "kinetic_energy": "O 59%, P 40%", "motion": "bends PO₄ groups"}, {"frequency_cm-1": 559, "symmetry": "A2u (∥ c)", "relative_intensity": 5, "raman_active": false, "kinetic_energy": "O 51%, P 33%", "motion": "bends PO₄ groups"}, {"frequency_cm-1": 567, "symmetry": "A1u", "relative_intensity": null, "raman_active": false, "kinetic_energy": "O 59%, P 40%", "motion": "bends PO₄ groups"}, {"frequency_cm-1": 576, "symmetry": "Eu (⊥ c)", "relative_intensity": 3, "raman_active": false, "kinetic_energy": "O 55%, P 33%", "motion": "bends PO₄ groups"}, {"frequency_cm-1": 582, "symmetry": "Eg", "relative_intensity": null, "raman_active": true, "kinetic_energy": "O 63%, P 24%", "motion": "bends PO₄ groups"}, {"frequency_cm-1": 599, "symmetry": "A1g", "relative_intensity": null, "raman_active": true, "kinetic_energy": "O 56%, P 27%, Ti 17%", "motion": "bends PO₄ groups"}, {"frequency_cm-1": 630, "symmetry": "A2u (∥ c)", "relative_intensity": 9, "raman_active": false, "kinetic_energy": "O 55%, P 43%", "motion": "bends PO₄ groups"}, {"frequency_cm-1": 646, "symmetry": "Eg", "relative_intensity": null, "raman_active": true, "kinetic_energy": "O 62%, P 30%", "motion": "bends PO₄ groups"}, {"frequency_cm-1": 671, "symmetry": "Eu (⊥ c)", "relative_intensity": 0, "raman_active": false, "kinetic_energy": "O 63%, P 26%", "motion": "bends PO₄ groups"}, {"frequency_cm-1": 690, "symmetry": "A2g", "relative_intensity": null, "raman_active": false, "kinetic_energy": "O 67%, P 22%", "motion": "bends PO₄ groups"}, {"frequency_cm-1": 976, "symmetry": "Eu (⊥ c)", "relative_intensity": 51, "raman_active": false, "kinetic_energy": "O 63%, P 36%", "motion": "stretches P–O antisymmetrically"}, {"frequency_cm-1": 980, "symmetry": "Eg", "relative_intensity": null, "raman_active": true, "kinetic_energy": "O 59%, P 40%", "motion": "stretches P–O antisymmetrically"}, {"frequency_cm-1": 993, "symmetry": "Eu (⊥ c)", "relative_intensity": 100, "raman_active": false, "kinetic_energy": "O 63%, P 36%", "motion": "stretches P–O antisymmetrically"}, {"frequency_cm-1": 994, "symmetry": "Eg", "relative_intensity": null, "raman_active": true, "kinetic_energy": "O 63%, P 36%", "motion": "stretches P–O antisymmetrically"}, {"frequency_cm-1": 1002, "symmetry": "A2u (∥ c)", "relative_intensity": 78, "raman_active": false, "kinetic_energy": "O 63%, P 36%", "motion": "stretches P–O antisymmetrically"}, {"frequency_cm-1": 1005, "symmetry": "Eg", "relative_intensity": null, "raman_active": true, "kinetic_energy": "O 62%, P 38%", "motion": "stretches P–O antisymmetrically"}, {"frequency_cm-1": 1011, "symmetry": "Eu (⊥ c)", "relative_intensity": 87, "raman_active": false, "kinetic_energy": "O 60%, P 39%", "motion": "stretches P–O antisymmetrically"}, {"frequency_cm-1": 1024, "symmetry": "A1g", "relative_intensity": null, "raman_active": true, "kinetic_energy": "O 60%, P 39%", "motion": "stretches P–O antisymmetrically"}, {"frequency_cm-1": 1037, "symmetry": "A2g", "relative_intensity": null, "raman_active": false, "kinetic_energy": "O 60%, P 39%", "motion": "stretches P–O antisymmetrically"}, {"frequency_cm-1": 1056, "symmetry": "Eu (⊥ c)", "relative_intensity": 8, "raman_active": false, "kinetic_energy": "O 95%", "motion": "stretches P–O"}, {"frequency_cm-1": 1060, "symmetry": "A1u", "relative_intensity": null, "raman_active": false, "kinetic_energy": "O 96%", "motion": "stretches P–O symmetrically"}, {"frequency_cm-1": 1061, "symmetry": "Eg", "relative_intensity": null, "raman_active": true, "kinetic_energy": "O 95%", "motion": "stretches P–O symmetrically"}, {"frequency_cm-1": 1084, "symmetry": "A1g", "relative_intensity": null, "raman_active": true, "kinetic_energy": "O 100%", "motion": "stretches P–O symmetrically"}, {"frequency_cm-1": 1205, "symmetry": "A2u (∥ c)", "relative_intensity": 15, "raman_active": false, "kinetic_energy": "O 69%, P 31%", "motion": "stretches P–O antisymmetrically"}, {"frequency_cm-1": 1207, "symmetry": "A2g", "relative_intensity": null, "raman_active": false, "kinetic_energy": "O 67%, P 33%", "motion": "stretches P–O antisymmetrically"}, {"frequency_cm-1": 1216, "symmetry": "A1u", "relative_intensity": null, "raman_active": false, "kinetic_energy": "O 67%, P 32%", "motion": "stretches P–O antisymmetrically"}]}, "ground_state": {"method": "r²SCAN", "program": "dft", "energy_above_hull_meV_per_atom": 0, "magnetic_order": "none"}, "notes_on_the_results": {"notes": ["The second strongest line, at 341 cm⁻¹, is 99% as strong as the strongest, so a small error could make them change places.", "The Born charges, as means over directions and each element's atoms, are 1.23 for Li, 5.92 for Ti, 4.68 for P and −2.26 for O. A line's dipole needn't follow from the mean Born charges, since their principal values run from 1.05 to 1.57 for Li, from 3.63 to 5.38 for P and from −4.41 to −1.03 for O."]}, "run_times": {"this_property": ["r²SCAN DFPT Γ-point phonons, permittivity and Born charges with their ground state (36 atoms, 50 k-points): 21 min on 16 vCPUs (AMD EPYC)."]}}